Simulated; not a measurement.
{"formula": "PtSiS", "space_group": "P2_13", "property": "spin–orbit splittings at the band edges", "method": {"name": "r²SCAN with spin–orbit coupling", "program": "dft", "known_error": "In our tests on 11 semiconductors with no atom heavier than tellurium, r²SCAN's split-off energies were typically 5% under the measured ones (in Carrier and Wei, arXiv:cond-mat/0403409), while its gaps are usually too narrow, and its spin splittings have had only one test against measurement (Sakano et al., arXiv:1205.3005)."}, "notes": ["The bands, and so the gap, were made self-consistent with spin–orbit coupling, with no atom moved.", "Coordinates of k are in the reciprocal axes of the conventional cell.", "The remaining notes are on the crystal's structure and ground state.", "The gap in r²SCAN is typically 20 to 30% too narrow, by our tests."], "values": {"r²SCAN_gap_without_the_coupling_eV": 1.58, "r²SCAN_gap_with_the_coupling_eV": 1.57, "valence_top_at": "near k = (0.41, 0.38, 0.01)", "conduction_bottom_at": "near k = (0.33, 0, 0)", "valence_spin_splitting_meV": 83, "conduction_spin_splitting_meV": 10}, "structure": {"cell": {"a": 5.808}, "sites": [["Pt", "4a", 0.2597, 0.2597, 0.2597], ["Si", "4a", 0.8574, 0.8574, 0.8574], ["S", "4a", 0.6374, 0.6374, 0.6374]], "relaxed_in": "r²SCAN", "starting_structure": "a guess, made by putting other elements into another crystal's structure, and relaxing or resizing it with learned potentials"}, "ground_state": {"method": "r²SCAN", "program": "dft", "energy_above_hull_meV_per_atom": 36, "magnetic_order": "none"}, "notes_on_the_results": {"notes": ["Without the coupling, neither edge is a threefold level that lies clear of the other bands, so no split-off energy is given.", "Spins at the valence edge: the band's two branches lie 83 meV apart. The edge lies 0.162 Å⁻¹ from M, where time reversal makes them meet, and 219 meV higher than the band there. That is more than the splitting, so the edge has been moved by something else, and no linear coefficient describes it.", "Spins at the conduction edge: the band's two branches lie 10 meV apart. The edge lies 0.180 Å⁻¹ from X, where time reversal makes them meet, and 309 meV lower than the band there. That is more than the splitting, so the edge has been moved by something else, and no linear coefficient describes it.", "The remaining notes are on the crystal's structure and ground state.", "The crystal lies 36 meV per atom above another structure of this formula, one built by analogy with a form of PtGeS, in space group Pca2_1."]}, "run_times": {"this_property": ["r²SCAN+SOC single point with band energies (12 atoms, 54 k-points, with a search for the band edges over many further k-points): 28 s on 16 vCPUs (AMD EPYC)."]}}